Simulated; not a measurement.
{"formula": "Rb4Zn3F10", "space_group": "I4/mmm", "property": "relaxed structure and formation energy", "method": {"name": "r²SCAN", "program": "dft", "known_error": "On oxides and halides in our tests, it missed measured formation enthalpies by 0.07 eV per atom and volumes by 1% on average. Its competing phases and elements may have used any of our builds. Put on one zero, their energies agreed within 0.13 meV per atom in nine of ten, but about one magnetic run in fifty ended in another state."}, "notes": ["A learned potential took the relaxation's first steps, and DFT finished it. No distortion of lower symmetry was looked for, except any that an order of spins or orbitals brings, so the crystal may be unstable against one.", "The hull is built from a list of measured and predicted phases of these elements, in the same method. Most of those were relaxed by a learned potential and then loosely by DFT, which in a few left the potential's cell as it was.", "A label such as Rb1 counts that element's sites, in the structure's order.", "The formation energy is relative to bcc Rb, hcp Zn and F₂ molecules.", "Our list of phases has no other structure of this formula, so none was compared.", "The gap of a halide in r²SCAN is typically 25 to 35% too narrow, by our tests."], "values": {"formation_energy_eV_per_atom": -2.833, "energy_above_hull_meV_per_atom": 0, "cohesive_energy_eV_per_atom": 3.79, "band_gap_eV": 4.84, "gap_is_direct": false, "least_direct_gap_eV": 6.2, "density_g_per_cm3": 4.74, "volume_Å3_per_atom": 15.0, "magnetic_order": "none", "dimensions_of_bonding": 3, "is_polar": false, "nearest_neighbours_Å": {"Zn–F": 2.01, "Rb–F": 2.84}, "neighbours": {"Rb1": "9 F (1 at 2.84, 4 at 2.87 and 4 at 2.91 Å)", "Rb2": "12 F (4 at 2.90 and 8 at 2.91 Å) [RbF₁₂ cuboctahedron]", "Zn1 and Zn2": "6 F at 2.01 to 2.06 Å [ZnF₆ octahedron]", "F1, F2 and F4": "2 Zn at 2.05 to 2.06 Å (179 to 180° apart) and 4 Rb at 2.87 to 2.91 Å", "F3": "1 Zn at 2.01 Å and 5 Rb (1 at 2.84 and 4 at 2.91 Å)"}, "shortest_distances_of_other_pairs_Å": {"Rb–Zn": 3.53}, "lowest_mixture_of_other_formulas": [{"formula": "Rb3Zn2F7", "space_group": "I4/mmm", "share_of_atoms": 0.706, "formation_energy_eV_per_atom": -2.84, "structure_is_by_analogy": true}, {"formula": "RbZnF3", "space_group": "Pm-3m", "share_of_atoms": 0.294, "formation_energy_eV_per_atom": -2.817, "structure_is_by_analogy": true}], "energy_above_that_mixture_meV_per_atom": 0}, "structure": {"cell": {"a": 4.117, "c": 30.096}, "sites": [["Rb", "4e", 0, 0, 0.2974], ["Rb", "4e", 0, 0, 0.4321], ["Zn", "2a", 0, 0, 0], ["Zn", "4e", 0, 0, 0.1364], ["F", "4c", 0, 0.5, 0], ["F", "4e", 0, 0, 0.0681], ["F", "4e", 0, 0, 0.2032], ["F", "8g", 0, 0.5, 0.1361]], "relaxed_in": "r²SCAN", "before_relaxation": {"source": "a calculated one from the Alexandria database", "space_group": "I4/mmm", "cell": {"a": 4.201, "c": 30.613}, "sites": [["Rb", "4e", 0, 0, 0.2975], ["Rb", "4e", 0, 0, 0.432], ["Zn", "2a", 0, 0, 0], ["Zn", "4e", 0, 0, 0.1368], ["F", "4c", 0, 0.5, 0], ["F", "4e", 0, 0, 0.0683], ["F", "4e", 0, 0, 0.2036], ["F", "8g", 0, 0.5, 0.1363]]}}, "notes_on_the_results": {"notes": ["Through its 6 F, Zn1 shares corners with 6 Zn (Zn–F–Zn 180°). Through its 6 F, Zn2 shares corners with 5 Zn (Zn–F–Zn 179 to 180°). That count leaves out Rb.", "The relaxed crystal is itself among the listed phases, one from Alexandria.", "No moments survive from a start with parallel spins.", "The band gap is indirect, from the zone-boundary point k = (0.5, 0.5, 0) to Γ. The least direct gap lies at Γ. Here k is in the reciprocal axes of the conventional cell."]}, "run_times": {"relaxation_and_ground_state": ["The learned potential PET-MAD, first guess at the structure, which DFT may not use (17 atoms): 10 s on 4 vCPUs (AMD EPYC).", "r²SCAN single point, 2 runs (17 atoms): 13 s (49 k-points, spin-polarised) and 19 s (243 k-points) on 4 vCPUs (AMD EPYC).", "r²SCAN relaxation (17 atoms, 49 k-points, 4 steps): 15 s on 4 vCPUs (AMD EPYC).", "r²SCAN single point with band energies, 2 runs (17 atoms, 49 k-points): 13 s (bands at 12 k-points) and 18 s (bands at 34 k-points) on 4 vCPUs (AMD EPYC).", "Together these used 5.9 vCPU-minutes."]}}